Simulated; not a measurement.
{"fragment": "cyclo[CH2CH2CH2CH2CH]", "formula": "C5H9", "face": "TaSi₂(10-12)", "about": "Part of a network of reactions for the thermal atomic layer deposition of TaSi2 on itself. The slab was cut from the crystal at rev-vdW-DF2's lattice (a = 4.800, c = 6.586 Å), and is 7.6 Å thick, with its lowest 52% of atoms held and Si outermost. In rev-vdW-DF2 it had the lowest surface energy of 24 endings of 6 low-index faces that aren't polar, each in its smallest cell, at chemical potentials midway between those of the film's equilibria with its two neighbouring solids. In rev-vdW-DF2's tests of this slab with Cl, CO and an adatom, a finer k-mesh than the energies' moved an energy of adsorption by up to 0.009 eV (0.6%), a wider cell (where the site was the same) by 0.01 eV (0.7%), and more held layers by 0.06 eV (3.8%), where the percentages are of those energies' mean size.", "method": "Plane-wave PAW DFT. rev-vdW-DF2 made the structures and vibrations, from starts that learned potentials proposed, and r²SCAN+rVV10, optB88-vdW and RPBE are single points on those structures. optB88-vdW is close kin to rev-vdW-DF2, so their agreement shows little, and RPBE has no dispersion, so it binds large fragments too weakly. A star marks what is adsorbed. Each fragment is alone in its cell on a clean face, where a film that grows is crowded and rough. Energies are electronic, with no zero-point energy unless they say so. The slab is Ta27Si60, with its lowest 45 atoms held, in a cell of 1.53 nm² by 25 Å, with a dipole correction. Its k-mesh is 2×2 shifted for structures and 3×3 shifted for energies, which are extrapolated from a Gaussian smearing of 0.2 eV. Each energy had a search for lower electronic states. rev-vdW-DF2's also tested for a magnet, and the other methods have spin only where it found one. Free molecules and solids were relaxed in rev-vdW-DF2 too, in cells and meshes of their own, and each method has one cutoff for them and the slab. Atoms count as bonded within 1.22 times the sum of their covalent radii plus 0.1 Å, and hollows of different stacking aren't told apart. Wavenumbers are with the slab held still, so by the reduced mass the stretch of a bond to one of its atoms is too low, by up to about half where that atom is much the lighter.", "search": "The learned potential PET-MAD relaxed 112 starts, which were made by docking it at random sites. It then tried 96 changes to the lowest. Another learned potential relaxed 144 more starts. DFT relaxed 5 of the proposed structures.", "known_errors": ["Against 9 binding energies of H, O and small molecules on Ru, Rh and Ir, derived from measurements, the mean absolute error was 0.33 eV (29% of the mean size) in rev-vdW-DF2, 0.49 (43%) in r²SCAN+rVV10, 0.33 (29%) in optB88-vdW and 0.29 (25%) in RPBE. In rev-vdW-DF2, all of them were too strong. RPBE's error is mostly that of NH₃ and two alkanes, which it binds too weakly or not at all. In rev-vdW-DF2, 7 differences between them of over 0.2 eV (0.61 on average) were 25% off, and 100% had the right sign. So rev-vdW-DF2 missed our pass mark (0.2 eV and 25%, with differences under 50% off and 85% right in sign). Trends between faces are barely tested. No measured case had a halogen, a precursor or a large ligand, or was on Mo or a compound.", "A random 75 early fragments were searched again, about three times as hard and from another seed. In rev-vdW-DF2 that found a state over 0.1 eV lower (3% of a mean formation energy) in 6 of them, by at most 0.8 eV. The larger ones among them had had about 50 to 65 starts on PET-MAD, where later ones have 112."], "first_starts_that_became_something_else_on_PET-MAD": {"cyclo[CH2CH2CH2CHCH]* + H*": 1}, "formation_energy_eV": {"reaction": "5 CH4(g) → cyclo[CH2CH2CH2CH2CH]* + 5.5 H2(g)", "rev-vdW-DF2": 3.16, "r²SCAN+rVV10": 3.55, "optB88-vdW": 3.17, "RPBE": 4.69, "range": "1.53 eV, 42% of their mean size (0.39 eV without RPBE)", "signs": "agree"}, "in_rev-vdW-DF2": {"bonded": "C to 1 Si and 1 Ta; H to 1 Ta", "bonds_to_the_slab_Å": {"C1–Si(s)": [1.94], "C1–Ta(s)": [2.71], "H2–Ta(s)": [2.09]}, "own_bonds_Å": {"C1–H2": 1.15, "C1–C3": 1.57, "C3–C6": 1.53, "C6–C9": 1.53, "C1–C12": 1.56, "C9–C12": 1.53}, "bader_charge_e": -0.66, "bader_charges_e": {"C1": -0.68, "C3": 0.03, "C6": 0.04, "C9": 0.04, "C12": 0.04}, "work_function_eV": {"clean": 4.94, "with_it": 4.44}, "d_band_centre_of_the_bonded_atoms_when_clean_eV": 0.62, "largest_move_of_a_slab_atom_Å": 0.11, "wavenumbers_cm-1": "43 61 95 114 203 222 284 444 550 628 813 839 873 885 897 919 971 1013 1017 1095 1102 1132 1211 1214 1264 1284 1289 1299 1357 1430 1434 1439 1452 2421 2915 2928 2936 2940 2967 2985 2997 3001", "poses_and_their_eV_above_it_on_the_structures_mesh": [["C to 1 Si and 1 Ta; H to 1 Ta", 0.0], ["C to 1 Si and 1 Ta; H to 1 Ta", 0.02], ["C to 1 Si", 0.06]], "structure_Å": "C1 0.00 0.00 1.50; H2 0.96 0.59 1.28; C3 0.47 -1.19 2.40; H4 1.56 -1.12 2.54; H5 0.26 -2.18 1.96; C6 -0.26 -0.97 3.73; H7 0.27 -1.44 4.58; H8 -1.27 -1.42 3.69; C9 -0.37 0.55 3.84; H10 0.61 0.98 4.08; H11 -1.08 0.89 4.61; C12 -0.80 0.96 2.43; H13 -0.60 2.02 2.19; H14 -1.88 0.81 2.30; Ta(s) 1.37 0.55 -0.77; Si(s) -1.00 -0.67 -0.02"}, "run_times": ["a search for a fragment's poses with the learned potential PET-MAD (101 atoms): 578 s on 16 vCPUs (AMD EPYC).", "relaxations with a learned potential, and not DFT (101 atoms): 16 s on one shared H100.", "rev-vdW-DF2 relaxation of a slab, 6 runs (87 to 101 atoms): 36 to 1,381 s each on 16 vCPUs (AMD EPYC, Intel Xeon).", "rev-vdW-DF2 single point on a slab, with a search for lower electronic states, 3 runs (87 to 101 atoms): 24 to 328 s each on 16 vCPUs (AMD EPYC).", "r²SCAN+rVV10 single point on a slab, with a search for lower electronic states, 2 runs (87 to 101 atoms): 135 to 212 s each on 16 vCPUs (AMD EPYC).", "optB88-vdW single point on a slab, with a search for lower electronic states, 2 runs (87 to 101 atoms): 43 to 105 s each on 16 vCPUs (AMD EPYC, Intel Xeon).", "RPBE single point on a slab, with a search for lower electronic states, 2 runs (87 to 101 atoms): 48 to 141 s each on 16 vCPUs (AMD EPYC, Intel Xeon).", "rev-vdW-DF2 force constants of an adsorbate by finite differences in the DFT code, 3 runs (101 atoms): 608 to 2,163 s each on 16 vCPUs (AMD EPYC, Intel Xeon)."]}